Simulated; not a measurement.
{"formula": "Hf3ZrS8", "space_group": "R-3m", "property": "doping limits", "method": {"name": "r²SCAN+rVV10 supercells of the charged native defects, at one k-point, corrected for their size, and set against HSE06's band edges", "program": "VASP 6.6.1, with our DFT code for the band edges and the permittivity, and pydefect 0.10.1 for the correction", "known_error": "Where two crystals' limits differed by 0.75 eV or more, the one with the lower value had reached the higher measured carrier density in 26 of 26 p-type pairs, mostly against three oxides, and 36 of 47 n-type ones, and in wide gaps the limits can be too hopeful by 0.7 eV or more."}, "notes": ["The limits are from vacancies of Hf, Zr and S; interstitial Hf, Zr and S; the antisites S on Hf, S on Zr, Hf on S and Zr on S. Net charges are in brackets, with any spin. With its electrons paired, each is taken at its usual charges, or, if it has none, at growing charges of both signs, up to one that is too great for it, and beyond 4 only as far as its ions' full charges lead. Unpaired electrons are tried where one of those states has a level for them. A listed state needn't be the defect's stable one anywhere in the gap, and at a high charge may include carriers that the host traps beside it. The supercell has 48 atoms, and its images lie 10.3 Å apart. There, at one mean-value k-point, away from Γ, VASP relaxed 97 defect structures with PBEsol, and then, with r²SCAN+rVV10, each defect's best at each charge that it held. A relaxation stops, often at its first step in the second functional, once it is predicted to gain under 4 meV more in the first or 8 meV in the second, and that gain is counted. One that runs out of steps may have up to 50 meV left. The size correction (after Kumagai and Oba) uses a static permittivity of 5 to 38 by axis.", "A limit is the Fermi level at which the first of these native defects costs nothing, and says nothing of whether a dopant dissolves or is shallow.", "The remaining notes are on the crystal's structure and ground state.", "The gap in r²SCAN+rVV10 is typically 20 to 30% too narrow, by our tests."], "structure": {"cell": {"a": 7.289, "c": 18.011}, "sites": [["Hf", "9d", 0.5, 0, 0.5], ["Zr", "3b", 0, 0, 0.5], ["S", "6c", 0, 0, 0.2463], ["S", "18h", 0.1653, 0.8347, 0.0868]], "relaxed_in": "r²SCAN+rVV10", "starting_structure": "a calculated one from the Alexandria database"}, "values": {"host_band_gap_eV": 1.7, "p_type_limit_above_valence_band_eV": 0.55, "n_type_limit_below_conduction_band_eV": -0.86, "growth_for_these_limits": "the best for each doping", "are_only_lower_bounds": true}, "ground_state": {"method": "r²SCAN+rVV10", "program": "our DFT code", "energy_above_hull_meV_per_atom": 8, "magnetic_order": "none"}, "notes_on_the_results": {"notes": ["Aligned by the mean electrostatic potential, HSE06's valence-band top lies 0.31 eV below r²SCAN+rVV10's, and its conduction-band bottom 0.18 eV above r²SCAN+rVV10's, whose gap is 1.21 eV with the supercell's settings. These values leave out spin–orbit coupling, which hardly changes the ground state's gap. The chemical potentials are bounded by the crystal's competing phases, calculated in our DFT code with r²SCAN+rVV10 at 0 K. Any lower form of its own formula is ignored. These energies put the crystal 8 meV per atom above its competing phases of other formulas, which is within the functional's error, so it is taken as level with them, which narrows the chemical potentials' range or fixes them.", "p-type limit: 0.55 eV, counted from the valence-band top into the gap. With the Fermi level there, interstitial Zr (4+) costs nothing. This is with chemical potentials, counted from the elements at 0 K, of −4.68 eV for Hf, −4.65 eV for Zr and −0.37 eV for S, in equilibrium with solid HfS₂ from the Materials Project, solid ZrS₂ from the Materials Project and solid ZrS₃ from the Materials Project.", "In that growth, with the Fermi level at the valence-band top, the formation energies, in the order in which the donors would pin it, are −2.21 eV for interstitial Zr (4+), −2.14 eV for interstitial Hf (4+), −1.30 eV for interstitial Zr (3+, spin 1/2), −0.95 eV for interstitial Hf (3+, spin 1/2), 0.41 eV for the S vacancy (2+), 1.37 eV for Zr on S (6+), 1.49 eV for Zr on S (5+, spin 1/2), 3.00 eV for Hf on S (6+), 2.77 eV for Hf on S (5+, spin 1/2), 2.92 eV for Zr on S (4+), 3.18 eV for Hf on S (4+), 3.80 eV for Zr on S (3+, spin 1/2), 4.48 eV for Hf on S (3+, spin 1/2), 5.32 eV for Zr on S (2+, spin 1), 6.07 eV for Hf on S (2+, spin 1) and 7.28 eV for Hf on S (+, spin 3/2). Where a defect costs more at a greater charge, by these energies it never takes that charge with the Fermi level in the gap. Interstitial Zr (4+) has 6 S at 2.57 Å.", "n-type limit: −0.86 eV, counted from the conduction-band bottom into the gap, and so inside the band. Only with the Fermi level there would the Hf vacancy (4−) cost nothing. This is with chemical potentials, counted from the elements at 0 K, of −2.82 eV for Hf, −2.79 eV for Zr and −1.30 eV for S, in equilibrium with solid HfS₂ from the Materials Project, solid ZrS₂ from the Materials Project and solid Zr₅S₈ (structure by analogy). The limit depends on how stable solid Zr₅S₈ really is, for which only a predicted structure was used.", "In that growth, with the Fermi level at the conduction-band bottom, the formation energies, in the order in which the acceptors would pin it, are 3.43 eV for the Hf vacancy (4−), 3.53 eV for the Zr vacancy (4−), 2.48 eV for interstitial S (2−), 4.10 eV for the Hf vacancy (3−, spin 1/2), 4.14 eV for the Zr vacancy (3−, spin 1/2), 5.34 eV for S on Hf (2−), 5.55 eV for S on Zr (2−), 3.05 eV for interstitial S (−, spin 1/2), 7.08 eV for Zr on S (2−), 7.54 eV for Hf on S (2−), 5.64 eV for S on Hf (−, spin 1/2) and 6.40 eV for S on Zr (−, spin 1/2). Around the Hf vacancy (4−), its 6 nearest S (at first 2.54 Å away) move about 0.1 Å outwards.", "S on Hf (2+), S on Hf (+), S on Zr (2+) and S on Zr (+) are left out, since each doesn't hold that charge here, and takes electrons from the valence band or from distant atoms. Zr on S (+), the S vacancy (2−), the S vacancy (−), S on Hf (4−), S on Hf (3−), S on Zr (4−), S on Zr (3−), Hf on S (4−), Hf on S (−), Hf on S (3−), Zr on S (4−), Zr on S (−) and Zr on S (3−) are left out, since each doesn't hold that charge here, and gives electrons to the conduction band or to distant atoms. Whether a defect holds a charge was tested only in PBEsol or r²SCAN, so a state that is left out might be held with the Fermi level between r²SCAN's band edge and HSE06's. The n-type limit lies beyond r²SCAN's own band edge, so such a state could pin the Fermi level sooner. A hole or an electron in a wide orbital that is made of a band's own states is taken to move with that band's edge from r²SCAN to HSE06. The formation energies above include that change, which is 0.18 eV for interstitial Hf (3+, spin 1/2), 0.37 eV for Hf on S (2+, spin 1), 0.18 eV for Hf on S (3+, spin 1/2), 0.18 eV for Hf on S (+, spin 3/2), 0.18 eV for Zr on S (2+, spin 1), 1.10 eV for Hf on S (2−) and 1.10 eV for Zr on S (2−). Far inside a band, a charge state that wasn't calculated can form first. So may one that the defect doesn't hold at the band's edge. Such a limit can therefore be too hopeful, by up to about 1 eV.", "A separate study of interstitial Zr found a state at a charge of −2 that isn't counted here. In the same growth it would put the n-type limit at −0.40 eV, so the one that is given may be too hopeful."]}, "run_times": {"this_property": ["Our DFT code, r²SCAN single point, 2 runs (12 atoms): 9 s (50 k-points) and 12 s (5×5×5 k-mesh) on 4 vCPUs (AMD EPYC).", "Our DFT code, r²SCAN single point with band energies, 2 runs (12 atoms, 50 k-points): 11 s (bands at 11 k-points) and 16 s (bands at 33 k-points) on 4 vCPUs (AMD EPYC).", "Our DFT code, HSE06 single point with band energies (12 atoms, 4×4×4 k-mesh, bands at 1 k-point): 67 s on 16 vCPUs (AMD EPYC).", "Our DFT code, r²SCAN single point with band energies (12 atoms, 4×4×4 k-mesh, bands at 4 k-points): 7 s on 4 vCPUs (AMD EPYC).", "Our DFT code, r²SCAN DFPT Γ-point phonons, permittivity and Born charges with their ground state (12 atoms, 108 k-points, 6×6×6 k-mesh for the density and further k-points of its own for the field's response): 78 s on 16 vCPUs (AMD EPYC).", "pydefect, finite-size charge corrections, 132 runs: 2 to 4 s each on 4 vCPUs, summing to 5.7 min.", "Its runs, timed or not, include those on the perfect crystal, and any on an element, but not those behind its hull of competing phases."]}}